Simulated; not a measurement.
{"formula": "MgSnAsP", "space_group": "Cc", "property": "orbital make-up of the electronic states", "method": {"name": "r²SCAN+rVV10, with Löwdin's projections of the states", "program": "our DFT code", "known_error": "In our tests on 61 crystals, our DFT code and VASP agreed within 0.05 eV on a centre and 1 point on a share nine times in ten, but another choice of orbitals often changes a share by 10 to 60% of itself, and typically moves a centre by 0.1 eV, or by 0.3 for an early metal's d and 0.7 for a metal's p."}, "notes": ["Our DFT code projects the states on free atoms' orbitals, made orthogonal by Löwdin's method, and our own script averages over energy, so counts and shares are approximate.", "A shell's centre is the mean energy of the middle 80% of its filled states, over all its element's atoms, and its marks are the means around their 10% and 90% points. Its count includes its share of the bonds, so a formally empty shell has one too.", "Energies are from the valence-band top, and states are counted down to −17 eV. A shell may have gaps between its marks, so its centre is a mean and needn't be a level. Weight in a distant band can pull a mark far out, and the centre too.", "The shares of the highest filled and the lowest empty state are means over any states that are degenerate with them. Those within 0.3 eV can differ, since a flatter band nearby can outweigh that state.", "The rest of the states lies in shells that aren't named, such as most elements' outer s, or in no orbital, as between the atoms. At the lowest empty state it is so large that the named shells are a poor description. Most metals' empty p shells aren't projected on, so their neighbours' counts and shares take in part of that weight.", "These states are calculated without spin–orbit coupling, which would split Sn 5p.", "The remaining notes are on the crystal's structure and ground state.", "The gap in r²SCAN+rVV10 is typically 20 to 30% too narrow, by our tests."], "values": {"filled_shells": {"Sn 5s": {"electrons_per_atom": 1.3, "centre_eV": -7.91, "lower_mark_eV": -11.5, "upper_mark_eV": -5.1}, "Sn 5p": {"electrons_per_atom": 2.2, "centre_eV": null, "lower_mark_eV": null, "upper_mark_eV": -1.6}, "As 4s": {"electrons_per_atom": 1.7, "centre_eV": -10.25, "lower_mark_eV": -11.5, "upper_mark_eV": -5.8}, "As 4p": {"electrons_per_atom": 4.1, "centre_eV": -1.98, "lower_mark_eV": -4.8, "upper_mark_eV": -0.6}, "P 3p": {"electrons_per_atom": 4.2, "centre_eV": -2.21, "lower_mark_eV": -5.0, "upper_mark_eV": -0.7}}, "shares_within_0.3_eV_of_the_valence_band_top_percent": {"As 4p": 54, "P 3p": 39, "Sn 5p": 3, "the rest": 3}, "shares_within_0.3_eV_of_the_conduction_band_bottom_percent": {"Sn 5s": 24, "As 4p": 17, "P 3p": 13, "As 4s": 11, "Sn 5p": 1, "the rest": 34}, "shares_of_the_highest_filled_state_percent": {"As 4p": 59, "P 3p": 36, "Sn 5p": 2, "the rest": 3}, "shares_of_the_lowest_empty_state_percent": {"Sn 5s": 24, "As 4s": 14, "As 4p": 13, "P 3p": 9, "the rest": 41}}, "structure": {"cell": {"a": 8.455, "b": 8.457, "c": 7.181, "beta": 125.78}, "sites": [["Mg", "4a", 0, 0.1332, 0], ["Sn", "4a", 0.0102, 0.3784, 0.5001], ["As", "4a", 0.131, 0.1234, 0.7495], ["P", "4a", 0.1301, 0.3782, 0.2507]], "relaxed_in": "r²SCAN+rVV10", "starting_structure": "a calculated one from the Open Quantum Materials Database"}, "ground_state": {"method": "r²SCAN+rVV10", "program": "our DFT code", "energy_above_hull_meV_per_atom": 2, "magnetic_order": "none"}, "notes_on_the_results": {"notes": ["Part of Sn 5p lies far down, among the s bands, which pull its lower mark down to −10.3 eV, and can pull its centre too, which comes out at −4.29 eV, so neither is given as a value."]}, "run_times": {"this_property": ["Our DFT code, r²SCAN+rVV10 single point with density of states (8 atoms, 5×5×5 k-mesh, 1,210-point k-mesh for the density of states): 39 s on 16 vCPUs (AMD EPYC)."]}}